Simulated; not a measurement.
{"title": "A matched pair for the selective deposition of HfO₂: HfCl₄, with no inhibitor, on Cu(111) and on chlorinated HfO₂", "precursor": "HfCl₄ [hafnium tetrachloride]", "series": ["Selective deposition: each precursor, with no inhibitor, on two surfaces. The first is bare Cu(111), and the second is chlorinated monoclinic HfO₂(-111), with 2.3 terminal Cl and 6.9 bridging Cl per nm²", "Selective deposition: HfCl₄ [hafnium tetrachloride], with no inhibitor, on two surfaces. The first is bare Cu(111), and the second is each member in turn"], "method": "Plane-wave PAW DFT, on periodic slabs. Learned potentials quenched any glass and proposed the poses and paths, and r²SCAN+rVV10 refined the lowest, so it gives the structures, bond lengths and charges. The other functionals' energies are single points on those structures, with hybrids only where the slab has a gap. A lower pose or path may exist, and only a few sorts of first reaction were searched.", "known_errors": "Such calculations failed our test of whether they predict a measured selectivity. A kinetic rule, which we fixed beforehand, turned their energies into a call of growth on one surface, on the other, or with no selectivity. It was right for 22 of 50 published cases (44%), where always saying “no selectivity” is right for 25. Of the 25 selective cases it got 6 and had 3 backwards, and it called 9 of the other 25 selective. Where all the functionals agreed it was right for 19 of 38. On 24 further cases it got 11, as does that same guess. This tests the slabs, the energies and that rule together, and says nothing of any one energy's accuracy. The simpler comparisons of rates that are given here weren't tested themselves, and neither they nor the methods' agreement should be read as a forecast of whether or where a film grows. Each surface is one small, ideal patch, which is taken to stay as it is. A rate is that of the most reactive site that was found, however scarce, so a face with few such sites can seem as reactive as one with many. Steps, grain boundaries, dirt, later reactions, the precursor's decomposition in the gas and the growth of nuclei are left out, so a ratio of first steps' rates isn't a film's selectivity. This method's transition states missed our check against measurements: r²SCAN+rVV10 put 18 of 19, mostly of small molecules on silicon and metals, lower against the gas than experiments do, and was off by 0.38 eV on average (76% of their mean size, or 3.7 decades in a rate at 250 °C), and rev-vdW-DF2 by 0.30 eV (59%). A second check judged r²SCAN+rVV10's mean errors by pass marks that we fixed beforehand. Its measurements are mostly of small molecules, and its desorptions mostly of weakly bound ones, near 200 K. The 55 free-energy barriers to desorption from metals were 22% off, mostly too high, which passes, but is no better than guessing one value for all (rev-vdW-DF2 was 30% off, mostly too low, and misses). Without Au and Ag r²SCAN+rVV10's error is 32%, which would miss. The 31 on bare oxides and graphite were 18% off, which passes (rev-vdW-DF2 was 29% off, and misses). The 20 prefactors of desorption were 1.5 decades off, mostly too high, which only just passes, but is no better than guessing one value for all. The 16 free-energy barriers to a first reaction on metals were 26% off, mostly too low, which misses (rev-vdW-DF2 was 26% off, mostly too low, and misses). The 14 free-energy barriers to a layer's decomposition on metals were 51% off, mostly too high, which misses, and is no better than guessing one value for all (rev-vdW-DF2 was 50% off, and misses). The worst was four times too high, in a perfect layer that left its fragments no free site, and 3 more layers gave no value. The 10 chances that a precursor reacts at a collision were 4.2 decades off, too high in 8, which misses, and is no better than guessing one value for all (rev-vdW-DF2 was 4.0 decades off, too high in 8, and misses). About half of those references are our estimates from the dose that saturates a face, whereas the calculation is for its best site. The 12 chances that H₂ or CH₄ reacts at a collision with a metal were 1.6 decades off, too high in 12, which passes (rev-vdW-DF2 was 1.0 decades off, too high in 10, and passes). The 43 full layers' densities were 27% off, which misses. On metals the outcome was right for 42 of 43 molecules that react on heating, and 18 of 27 that leave whole, which misses. Another 5 of its slowest cases hadn't ended. No rate was checked for a precursor of Mo, Ru or Hf, on a native oxide, or for any precursor on a layer.", "definitions": "Energies are electronic ones, in eV, with no zero-point term. A binding energy, a top and a reaction energy count from the surface and the molecule apart, and are negative where they lie lower. A reaction's top is its highest saddle, or what stands in for one, and its products may lie higher still. Its barrier is that top above the whole molecule's bound state, as it's given. No barrier was searched between that state and the gas or a path's start, so the desorption barrier is taken as the binding's size. A reaction's values are those of the site where its path was followed, and its product may lie lower at another. A table of the fastest reaction's rates takes each method's own fastest at each temperature. A star marks what is bound to the surface, and ·H a molecule or ligand that has taken up a hydrogen.", "rates": {"about": "Rates are by transition-state theory, from each named method's energies on r²SCAN+rVV10's structures, with a value for each temperature. The spread is the range of the methods' logarithms. rev-vdW-DF2 and optB88-vdW are close kin, so their agreement shows little. Gases are ideal, with their translation, rigid rotation, symmetry number and spin. Calculated vibrations are r²SCAN+rVV10's harmonic ones, of the whole molecule and of the surface's light atoms that it engages. A small imaginary one counts as real, and any under 50 cm⁻¹ is raised to that. Every site is taken to cover 0.2 nm², to match the calculated one, to ignore its neighbours and to trap each molecule that strikes it while it's empty. Desorption follows from that by detailed balance. “At once” marks a constant over kT/h, about 10¹³ s⁻¹, where this theory fails and no spread is given. A reaction's rate is how fast an unreacted site is converted for good, if that were its only reaction. A product can fall back until its by-product leaves, or until a further step uses it up, which is assumed to take a second. Only the time that a site spends unreacted is counted, so a rate can exceed that step's. The rate includes the wait for a molecule, so it can't exceed the collisions, and methods that all reach that limit may still differ on the barrier. Tunnelling, other conformers and a weakly bound molecule's free gliding are left out, so the spread isn't the whole error. These are single steps on an ideal face, and not rates of growth.", "celsius": [150, 250, 350], "pressures_Pa": {"precursor": 10}}, "surfaces": {"Cu(111)": {"is": "bare Cu(111)", "work_function_eV": {"r²SCAN+rVV10": 4.93}}, "chlorinated HfO₂": {"is": "chlorinated monoclinic HfO₂(-111), with 2.3 terminal Cl and 6.9 bridging Cl per nm²", "note": "Its Cl are crowded, as close as about 3 Å, so taking one off also releases strain.", "slab's_band_edges_from_the_vacuum_eV": {"r²SCAN+rVV10": {"highest_filled": -7.85, "lowest_empty": -4.2}, "HSE06-D3(BJ)": {"highest_filled": -8.45, "lowest_empty": -3.81}}}}, "precursor_on_the_clean_surfaces": {"Cu(111)": {"cell": "0.88 nm², 64 atoms before the gas, 4×4 k-points and 510 eV", "whole_molecule": {"held_by": "4 bonds between its Hf and the face's Cu and 3 bonds between its Cl and the face's Cu", "shortest_distances_Å": {"its Hf to the face's Cu": 2.51, "its Cl to the face's Cu": 2.43}, "its_most_stretched_bond": "Hf–Cl, by 8%", "bader_charge_of_the_bound_molecule_e": -0.3, "binding_energy_eV": {"r²SCAN+rVV10": -1.24, "rev-vdW-DF2": -0.72, "optB88-vdW": -0.78, "spread": "0.52 eV (42%)"}, "vibrations": "calculated", "desorption": {"log10_prefactor_per_second_at_250_C": 16.5, "log10_rate_constant_per_second": {"r²SCAN+rVV10": [3.0, 5.6, 7.4], "rev-vdW-DF2": [9.2, 10.6, 11.6], "optB88-vdW": [8.5, 10.1, 11.1], "spread": [6.2, 5.0, 4.2]}}}, "fastest_reaction_by_r²SCAN+rVV10_at_250_C": {"equation": "HfCl₄ → HfCl₃* + Cl*", "doubts": ["Some of these results are doubtful; see the notes after them."], "sort": "scission of its Hf–Cl bond", "lengths_at_its_top_Å": {"Hf–Cl, parting": 2.95}, "bader_charge_of_the_gas's_atoms_at_its_end_e": -0.21, "barrier_eV": {"r²SCAN+rVV10": 0.13, "rev-vdW-DF2": 0.08, "optB88-vdW": 0.08, "spread": "0.05 eV (38%)"}, "top_eV": {"r²SCAN+rVV10": -1.11, "rev-vdW-DF2": -0.64, "optB88-vdW": -0.7, "spread": "0.47 eV (42%)"}, "reaction_energy_eV": {"r²SCAN+rVV10": -1.19, "rev-vdW-DF2": -0.71, "optB88-vdW": -0.77, "spread": "0.48 eV (40%)"}, "vibrations": "calculated", "log10_prefactor_per_second_at_250_C": 12.8, "notes_on_the_results": {"doubts": ["By r²SCAN+rVV10 at 250 °C its product mostly falls back, so its rate rests on the assumed further step, and would be higher if that is quicker, as when its parts move apart on the metal or one of them desorbs."]}}, "log10_rate_of_the_fastest_reaction_per_site_per_second": {"r²SCAN+rVV10": [0.0, -1.4, -3.1], "rev-vdW-DF2": [-4.6, -6.1, -7.0], "optB88-vdW": [-3.9, -5.5, -6.5], "spread": [4.6, 4.7, 3.9]}}, "chlorinated HfO₂": {"cell": "1.31 nm², 120 atoms before the gas, 1×1 k-points and 540 eV", "whole_molecule": {"held_by": "1 bond between its Hf and the face's Cl", "shortest_distances_Å": {"its Hf to the face's Cl": 2.82}, "bader_charge_of_the_bound_molecule_e": -0.03, "binding_energy_eV": {"r²SCAN+rVV10": -0.54, "rev-vdW-DF2": -0.44, "optB88-vdW": -0.61, "HSE06-D3(BJ)": -0.78, "ωB97M-V": -0.63, "spread": "0.34 eV (63%)"}, "vibrations": "calculated", "desorption": {"log10_prefactor_per_second_at_250_C": 16.3, "log10_rate_constant_per_second": {"r²SCAN+rVV10": [11.1, 12.1, 12.8], "rev-vdW-DF2": [12.3, "at once", "at once"], "optB88-vdW": [10.3, 11.5, 12.3], "HSE06-D3(BJ)": [8.4, 9.9, 10.9], "ωB97M-V": [10.1, 11.3, 12.1], "spread": [3.9, null, null]}}}, "reactions": "None was found, of the sorts that are searched."}}, "comparison": {"about": "These are calculated steps on ideal slabs, and no forecast of whether or where a film grows, even where the methods agree. A rule that we built on such steps called 22 of 50 published cases of selective deposition rightly (44%), where always saying “no selectivity” gets 25. What follows comes from the same states as the rates above. The precursor's uptake is how often an empty site gains it for at least a second. Where the bound molecule stays that long, every collision is assumed to count, less any that a calculated saddle before that state turns back. Otherwise it's the collisions times the chance of its likeliest reaction that leaves its central atom there. It has a range where a product can fall back or carry that atom off, or where the whole molecule, if it ignored its neighbours, would fill most sites but leaves within a second, as the further step that uses that state up takes a second or no time. Where r²SCAN+rVV10 has a by-product leave within that second, its calculated exit is the further step, and gives no range.", "at_250_C": "By r²SCAN+rVV10, on Cu(111) the precursor is taken up by reacting (HfCl₄ → HfCl₃* + Cl*), at about 10^-1 s⁻¹, or at about 10^4 s⁻¹ if that product, which can fall back, is used up at once. On chlorinated HfO₂ the precursor soon desorbs, and has no reaction, as far as our few DFT runs show, that leaves its central atom there."}, "run_times": {"about": "Measured hours of all the calculations that this pair draws on, most of which other records share. A card is a GPU.", "programs": ["dft", "dft", "PET-MAD-S 1.6.0", "simple-dftd3 1.7"], "r²SCAN+rVV10": {"core_hours": 69.41}, "rev-vdW-DF2": {"core_hours": 10.47}, "optB88-vdW": {"core_hours": 9.45}, "HSE06-D3(BJ)": {"core_hours": 5.26}, "ωB97M-V": {"core_hours": 29.77}, "searches, and other runs": {"core_hours": 20.09, "card_hours": 0.01}}}